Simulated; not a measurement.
{"conductor": "Cu (fcc)", "boundary": "Σ9 (221)[1-10] symmetric tilt boundary", "disorientation_deg": 38.9, "guest": "Ti", "series": ["The resistance that guests add to the Σ9 (221)[1-10] symmetric tilt boundary of Cu (fcc)", "The resistance that Ti adds to conductors' grain boundaries"], "method": "Landauer transmission at zero bias between two semi-infinite perfect crystals, from plane-wave PAW DFT in our DFT code, in r²SCAN, PBEsol and LAK (the meta-GGA of Lebeda, Aschebrock and Kümmel), all on one structure. The junction's potential comes from a slab of 80 atoms, with about 15 Å or more of each crystal, k-points that span 38 Å or more, a Gaussian smearing of 0.1 eV and no search for lower electronic states. Each crystal's potential comes from a bulk run of its own. The plane waves fade out smoothly around 450 eV in r²SCAN, 360 eV in PBEsol and 570 eV in LAK. The conductance per area, G, is averaged over the electrons' energies at 300 K, with the atoms at rest, and is summed over 979 inequivalent k-points in r²SCAN, which the program refined. With G₁ and G₂ the perfect crystals' ballistic conductances, the specific resistance is 1/G − (1/G₁ + 1/G₂)/2, a formula that takes the arriving electrons' directions to be randomised. 1 fΩ m² is 10⁻¹⁵ Ω m². Those sizes and methods are of the cell with 5.21 guests per nm². The clean boundary has the same cutoffs, in its own repeat.", "structure_found_by": "The clean boundary is flat, ordered and at 0 K. 1,177 trials on interatomic potentials, ranked by the learned potential PET-MAD, proposed its forms. r²SCAN relaxed the best in a periodic bicrystal, whose boundaries are about 12 Å apart, and this is the lowest that ended soundly, or the simplest that ties with it. It was then set between two perfect crystals at r²SCAN's lattice, which were held at the offset of that bicrystal's grains, and r²SCAN relaxed the 18 Å between them again, in a slab with about 7 Å or more of each. At 1.3 guests per nm², a learned potential proposed the guest's sites, r²SCAN relaxed 6 of them, and the lowest sound one was taken. Each denser cell starts from that site in a smaller repeat, with no new search, so it needn't be the lowest form at its coverage, and whether it would form wasn't calculated. Every cell was relaxed as a bicrystal with guests at one of its two boundaries, whose grains could part and slide, and then between perfect crystals as the clean one was. The guests are an ordered array, and not a random one. The dilute guest had no moment over 0.1 μB, so no cell has spin.", "tests": "On 15 ordered grain boundaries in 11 conductors, 25 Å of each crystal in the slab changed the resistance by at most 0.5%. Relaxing a region about 10 Å thicker around each of those boundaries changed its resistance by at most 2%. As a second code, SIESTA with TBtrans repeated 200 of our smaller ordered boundaries in PBEsol, on the same structures and by the same formula. Of those, 95 had a guest, and 183 were drawn at random. It gave no result on 2 more. Our DFT code's whole resistance differed from SIESTA's by a median 1.3%, and by at most 20%. In seven null tests, in which the guest was the host's own atom in a shaken supercell, the resistance came within 1.5% of the clean boundary's, and our margin for a real change is twice that. Without the refined run, what the guests add in the main method moved by a median 0.2% of the clean boundary's resistance, and by at most 3%, in 51 cells of 19 cases. A null test at copper's coherent twin was then 3.6% off, so without that run the margin is 7% at a boundary that reflects under a tenth.", "lab_check": "We found no usable measurement of what a known amount of an impurity adds to a boundary's resistance. On elemental metals' clean boundaries this method missed its lab check, as in earlier studies, since real polycrystals resisted up to several times as much.", "the_dilute_site": {"about": "In r²SCAN, PBEsol and RPBE, on r²SCAN's structures, scaled to each method's lattice, at a fixed length and at 0 K. A negative energy favours the boundary over the guest's lowest site in the bulk. In 20 tests, twice the area moved such an energy by about 0.04 eV on average (3 to 6% of the mean size), and by 0.2 eV at most. The lab check above isn't of these energies.", "sort": "in place of Cu", "distance_from_the_boundary's_plane_A": 0.71, "segregation_energy_eV": {"r²SCAN": -0.23, "PBEsol": -0.24, "RPBE": -0.16}}, "by_coverage": [{"guests_per_nm2": 1.3, "guests'_spacing_along_their_rows_and_between_those_A": [9.1, 8.4], "doubts": ["Some of these results are doubtful; see the notes after them."], "results": {"r²SCAN": {"specific_resistance_fOhm_m2": 0.401, "conductance_per_fOhm_m2": 0.7824, "perfect_crystal's_ballistic_conductance_per_fOhm_m2": 1.14, "percent_of_channels_reflected": 31.4, "program's_estimate_of_the_k_sum's_error_in_the_conductance_percent": 0.7}, "PBEsol": {"specific_resistance_fOhm_m2": 0.402, "conductance_per_fOhm_m2": 0.7817, "perfect_crystal's_ballistic_conductance_per_fOhm_m2": 1.14, "percent_of_channels_reflected": 31.4, "program's_estimate_of_the_k_sum's_error_in_the_conductance_percent": 0.7}, "LAK": {"specific_resistance_fOhm_m2": 0.403, "conductance_per_fOhm_m2": 0.7798, "perfect_crystal's_ballistic_conductance_per_fOhm_m2": 1.14, "percent_of_channels_reflected": 31.5, "program's_estimate_of_the_k_sum's_error_in_the_conductance_percent": 0.7}}, "clean_boundary's_specific_resistance_fOhm_m2": {"r²SCAN": 0.25, "PBEsol": 0.247, "LAK": 0.255}, "added_resistance_fOhm_m2": {"r²SCAN": 0.151, "PBEsol": 0.156, "LAK": 0.149}, "added_as_percent_of_the_clean": {"r²SCAN": 61, "PBEsol": 63, "LAK": 58}, "agreement": "All 3 methods with a value have it raise the resistance, by 58% to 63%.", "in_r²SCAN": {"guest's_neighbours_within_1.25_times_its_shortest_bonds_A": {"Cu": [2.41, 2.52, 2.52, 2.59, 2.59, 2.68, 2.68, 2.74, 2.75, 2.75, 2.81]}, "widening_over_the_clean_boundary_A": 0.03, "grains'_slide_from_the_start_A": 0.05, "largest_change_in_a_distance_under_3.5_A_from_the_start_A": 0.04, "guest's_Bader_charge_e": 1.42}, "notes_on_the_results": {"doubts": ["In r²SCAN and PBEsol and LAK this cell or the clean one lacks the second, refined self-consistent run, so their difference is less sure."]}}, {"guests_per_nm2": 2.61, "guests'_spacing_along_their_rows_and_between_those_A": [5.1, 7.6], "doubts": ["Some of these results are doubtful; see the notes after them."], "results": {"r²SCAN": {"specific_resistance_fOhm_m2": 0.581, "conductance_per_fOhm_m2": 0.6861, "perfect_crystal's_ballistic_conductance_per_fOhm_m2": 1.14, "percent_of_channels_reflected": 39.9, "program's_estimate_of_the_k_sum's_error_in_the_conductance_percent": 0.7}, "PBEsol": {"specific_resistance_fOhm_m2": 0.582, "conductance_per_fOhm_m2": 0.6858, "perfect_crystal's_ballistic_conductance_per_fOhm_m2": 1.14, "percent_of_channels_reflected": 39.9, "program's_estimate_of_the_k_sum's_error_in_the_conductance_percent": 0.7}, "LAK": {"specific_resistance_fOhm_m2": 0.585, "conductance_per_fOhm_m2": 0.683, "perfect_crystal's_ballistic_conductance_per_fOhm_m2": 1.14, "percent_of_channels_reflected": 40.0, "program's_estimate_of_the_k_sum's_error_in_the_conductance_percent": 0.7}}, "clean_boundary's_specific_resistance_fOhm_m2": {"r²SCAN": 0.25, "PBEsol": 0.247, "LAK": 0.255}, "added_resistance_fOhm_m2": {"r²SCAN": 0.331, "PBEsol": 0.335, "LAK": 0.331}, "added_as_percent_of_the_clean": {"r²SCAN": 133, "PBEsol": 136, "LAK": 130}, "agreement": "All 3 methods with a value have it raise the resistance, by 130% to 136%.", "in_r²SCAN": {"guest's_neighbours_within_1.25_times_its_shortest_bonds_A": {"Cu": [2.4, 2.53, 2.53, 2.58, 2.58, 2.66, 2.69, 2.69, 2.87, 2.87, 2.89]}, "widening_over_the_clean_boundary_A": 0.08, "grains'_slide_from_the_start_A": 0.18, "largest_change_in_a_distance_under_3.5_A_from_the_start_A": 0.33, "guest's_Bader_charge_e": 1.42}, "notes_on_the_results": {"doubts": ["In r²SCAN and PBEsol and LAK this cell or the clean one lacks the second, refined self-consistent run, so their difference is less sure."]}}, {"guests_per_nm2": 5.21, "guests'_spacing_along_their_rows_and_between_those_A": [2.5, 7.6], "doubts": ["Some of these results are doubtful; see the notes after them."], "results": {"r²SCAN": {"specific_resistance_fOhm_m2": 0.561, "conductance_per_fOhm_m2": 0.6958, "perfect_crystal's_ballistic_conductance_per_fOhm_m2": 1.14, "percent_of_channels_reflected": 39.0, "program's_estimate_of_the_k_sum's_error_in_the_conductance_percent": 0.6}, "PBEsol": {"specific_resistance_fOhm_m2": 0.559, "conductance_per_fOhm_m2": 0.6965, "perfect_crystal's_ballistic_conductance_per_fOhm_m2": 1.14, "percent_of_channels_reflected": 39.0, "program's_estimate_of_the_k_sum's_error_in_the_conductance_percent": 0.6}, "LAK": {"specific_resistance_fOhm_m2": 0.576, "conductance_per_fOhm_m2": 0.6881, "perfect_crystal's_ballistic_conductance_per_fOhm_m2": 1.14, "percent_of_channels_reflected": 39.6, "program's_estimate_of_the_k_sum's_error_in_the_conductance_percent": 0.7}}, "clean_boundary's_specific_resistance_fOhm_m2": {"r²SCAN": 0.25, "PBEsol": 0.247, "LAK": 0.255}, "added_resistance_fOhm_m2": {"r²SCAN": 0.311, "PBEsol": 0.313, "LAK": 0.321}, "added_as_percent_of_the_clean": {"r²SCAN": 125, "PBEsol": 127, "LAK": 126}, "agreement": "All 3 methods with a value have it raise the resistance, by 125% to 127%.", "in_r²SCAN": {"guest's_neighbours_within_1.25_times_its_shortest_bonds_A": {"Ti": [2.53, 2.53], "Cu": [2.7, 2.7, 2.74, 2.74, 2.74, 2.74, 2.83, 2.84, 2.84, 2.84, 2.94, 2.94]}, "widening_over_the_clean_boundary_A": 0.18, "grains'_slide_from_the_start_A": 1.35, "largest_change_in_a_distance_under_3.5_A_from_the_start_A": 1.03, "guest's_Bader_charge_e": 1.12}, "notes_on_the_results": {"doubts": ["From its start at the searched site the grains slid by 1.4 Å, and neighbours' distances changed by up to 1.0 Å. So the boundary has changed its form, and the added resistance includes that.", "In r²SCAN and PBEsol and LAK this cell or the clean one lacks the second, refined self-consistent run, so their difference is less sure."]}}], "the_boundary": {"about": "In r²SCAN, for the clean boundary in the periodic bicrystal. A bond joins atoms within 3.05 Å. An atom is disturbed if its neighbours lie, as a root mean square, over a tenth of the shortest bond from their places in either grain.", "lattice_constants_A": [3.576, 3.576, 3.576], "energy_J_m2": 0.876, "excess_volume_A3_per_A2": 0.25, "repeat's_area_A2": 19.2, "the_boundary's_plane_is": "a glide plane", "disturbed_atoms_per_nm2": 41.7, "net_bonds_missing_per_nm2": 31.3, "shortest_distances_A": {"bicrystal": {"Cu–Cu": 2.36}, "bulk": {"Cu–Cu": 2.53}}}, "structure_at_5.21_guests_per_nm2": {"guest's_place_among_the_atoms_between_counted_from_0": 14, "repeat_in_the_plane_A": [[2.5284, 0.0, 0.0], [0.0, 7.5851, 0.0]], "lower_crystal": {"fills_the_heights_below_A": 3.108, "vectors_A": [[-2.5284, 0.0, 0.0], [0.0, -7.5851, 0.0], [1.2642, 2.107, 0.5959]], "atoms_A": [["Cu", -0.011, 6.735, 6.386]]}, "atoms_between_A": [["Cu", 1.253, 3.782, 3.409], ["Cu", 2.517, 5.895, 3.997], ["Cu", 1.252, 0.417, 4.6], ["Cu", 2.516, 2.51, 5.199], ["Cu", 1.252, 4.63, 5.779], ["Cu", 2.515, 6.751, 6.379], ["Cu", 1.251, 1.249, 7.019], ["Cu", 2.515, 3.34, 7.559], ["Cu", 1.249, 5.49, 8.125], ["Cu", 2.514, 0.013, 8.832], ["Cu", 1.248, 2.064, 9.465], ["Cu", 2.511, 4.216, 9.849], ["Cu", 1.249, 6.253, 10.499], ["Cu", 1.244, 3.189, 11.667], ["Ti", 2.509, 0.798, 11.669], ["Cu", 1.239, 6.255, 12.841], ["Cu", 2.505, 4.216, 13.485], ["Cu", 1.239, 2.065, 13.87], ["Cu", 2.502, 0.015, 14.506], ["Cu", 1.238, 5.491, 15.211], ["Cu", 2.501, 3.342, 15.773], ["Cu", 1.236, 1.252, 16.314], ["Cu", 2.5, 6.752, 16.958], ["Cu", 1.235, 4.629, 17.556], ["Cu", 2.499, 2.51, 18.134], ["Cu", 1.234, 0.418, 18.735], ["Cu", 2.498, 5.893, 19.337], ["Cu", 1.233, 3.781, 19.925], ["Cu", 2.497, 1.678, 20.526], ["Cu", 1.232, 7.157, 21.119]], "upper_crystal": {"fills_the_heights_above_A": 21.417, "vectors_A": [[2.5284, 0.0, 0.0], [0.0, 7.5851, 0.0], [-1.2642, -2.107, 0.5959]], "atoms_A": [["Cu", -0.033, 2.519, 18.14]]}}, "run_times": ["r²SCAN relaxation between two leads, in our DFT code (54 atoms): 12 s on one H200.", "r²SCAN relaxation of a bicrystal and its third vector, in our DFT code, 2 runs (80 to 160 atoms): 77 to 150 s each on 32 vCPUs (AMD EPYC).", "r²SCAN relaxation of a bicrystal and its third vector, in our DFT code, 2 runs (80 to 160 atoms): 10 s each on one H200.", "r²SCAN relaxation between two leads, in our DFT code, 3 runs (54 to 216 atoms): 99 to 2,263 s each on 32 vCPUs (AMD EPYC, Intel Xeon).", "r²SCAN transmission in our DFT code, 3 runs (80 to 320 atoms): 63 to 287 s each on one H100.", "PBEsol transmission in our DFT code, 3 runs (80 to 320 atoms): 53 to 252 s each on one H100.", "LAK transmission in our DFT code, 3 runs (80 to 320 atoms): 71 to 369 s each on one H100.", "r²SCAN transmission in our DFT code (80 atoms): 237 s on 32 vCPUs (AMD EPYC).", "PBEsol transmission in our DFT code (80 atoms): 201 s on 32 vCPUs (AMD EPYC).", "LAK transmission in our DFT code (80 atoms): 809 s on 32 vCPUs (Intel Xeon).", "r²SCAN relaxation of a bicrystal and its third vector, in our DFT code, 2 runs (40 atoms): 14 to 105 s each on 16 vCPUs (AMD EPYC)."]}